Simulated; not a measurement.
{"material": "amorphous SiO₂/largely crystalline HfO₂ with an oxide layer of 75% Nb and 25% Ga", "family": "dipole layers between amorphous silica and largely crystalline hafnia", "design": {"dopant": "Ga", "codopant": "Nb", "share": 75}, "added_cations_1e14_per_cm2": {"Ga": 1.81, "Nb": 5.44}, "method": "Learned potentials made this structure. NEP89 quenched the two films, and PET-MAD relaxed them, and then, with every mass set to 25 u, melted the middle of the stack at 5000 K, held it at 3200 K for 4.5 ps, cooled it to 1400 K in 9 ps and then to 100 K, and relaxed it. r²SCAN at 500 eV (PAW, Γ point, dipole correction) then relaxed it for up to 12 steps, towards 0.12 eV/Å. Atoms tagged 0 stayed where the potentials put them, and those tagged 2 moved as one body. The undoped stacks' and crystalline oxides' values were calculated beforehand in the DFT code, with the same PAW files. A threshold shift is the vacuum step of a blank, which is the same stack with a layer of HfO₂, less this stack's.", "check_against_measurements": "This method missed its check: for six elements, differences between mean shifts were 0.32 V off, where 0.25 was allowed and predicting no change gives 0.44. That supports a large change's direction, and not its size. The other quantities are unchecked. No measured shift was compared for Ga. No measured shift was compared for Nb.", "limits": "There is no silicon channel, gate metal or fixed charge, and the layer was put at the interface by hand. The potentials have no explicit long-range electrostatics. PET-MAD's energies favour large dipoles more than r²SCAN's do, so it probably exaggerates differences between layers. The slab's free faces can set its gap. The melt's height is fixed by an assumed volume for each oxide, which the added thickness mostly repeats.", "note": "This is one small glass. Its step scatters from glass to glass by 0.6 to 1.2 V, depending on the layer, so only the mean of many is a prediction. A state's shares are as the DFT code divides it among the atoms, and another division would give other shares.", "zero_of_the_shifts": "The blank only adds HfO₂ to HfO₂, which should shift nothing, yet its vacuum step lies 0.26 ± 0.05 V from that of the stack with no layer, for an unknown cause. So the zero of these shifts is unsure by about that much, and those from the blank were mostly more negative than the measured ones. This layer's mean shift is negative from the blank and positive from the stack with no layer, so the calculation doesn't show which way it moves a threshold.", "threshold_shift_of_all_cells_V": {"mean": -0.053, "standard_error": 0.064, "cells": 125, "mean_from_the_stack_with_no_layer": 0.201}, "r2SCAN": {"vacuum_step_hafnia_less_silica_eV": -2.109, "slab_gap_eV": 3.324, "highest_filled_state_shares": {"O": 0.93, "Si": 0.0, "Hf": 0.0, "Nb": 0.01, "Ga": 0.05}, "lowest_empty_state_shares": {"O": 0.31, "Si": 0.0, "Hf": 0.03, "Nb": 0.66, "Ga": 0.0}, "threshold_shift_V": 1.313, "largest_force_left_eV_per_angstrom": 0.992, "dopants": {"Ga": {"effective_coordination_number": 3.75, "oxygen_bond_angstrom": 1.833, "share_of_its_oxygens_on_Si": 0.14, "share_of_its_oxygens_on_Hf": 0.43}, "Nb": {"effective_coordination_number": 4.87, "oxygen_bond_angstrom": 1.936, "share_of_its_oxygens_on_Si": 0.04, "share_of_its_oxygens_on_Hf": 0.52}}, "Si_O_Si_bridges": 47, "oxygens_on_one_Si": 2, "O_O_bonds": 0}, "structure_from_the_learned_potentials": {"cell_angstrom": [10.5, 10.5, 30.0], "elements": "O Si O O Si O O O Si O O O Si Si O O Si O O Si Si Si O O O O O O O Si Si O O Si O Si Si O Si O O O O O O O Si O O Si O Si O Si O Si O O O Si O O O Si O O Si Si O O O O O O Hf O O Hf O Hf O Hf O O Hf O O O O O O Hf O O Hf Hf O O Hf O Hf O O O O O O Hf Hf Hf O Hf O Hf Hf O Hf O O O O Hf O O O Hf Hf O O Hf O O O Hf O O Hf O O O Hf O O O O O O Nb O O O O Nb O Ga O O Nb O O O O Nb Ga O Nb Nb O O O", "tags": "11101001111001111000000001101101110011010000100011111010011010010000101122212222121121212211212111112211211111222112112211221221122212111222122111111111111111111111111111", "positions_angstrom": [[0.346, 8.586, 12.666], [9.754, 9.683, 12.219], [5.994, 6.209, 9.331], [5.727, 4.44, 7.575], [2.93, 8.101, 11.242], [9.86, 3.636, 6.175], [4.069, 10.345, 7.914], [7.702, 7.863, 10.751], [0.752, 1.766, 12.095], [6.84, 3.878, 9.945], [6.112, 7.97, 12.972], [3.89, 1.062, 5.571], [5.192, 7.603, 6.359], [6.107, 1.059, 11.119], [0.85, 5.117, 10.412], [3.234, 5.713, 9.345], [1.679, 6.192, 9.508], [2.062, 2.992, 5.924], [9.553, 6.292, 6.333], [6.739, 4.906, 8.732], [4.602, 10.347, 6.368], [10.162, 10.208, 6.801], [0.714, 2.523, 8.111], [4.682, 3.587, 5.487], [3.867, 2.398, 7.83], [8.335, 9.33, 12.887], [2.262, 1.438, 12.552], [0.279, 1.008, 6.004], [8.92, 2.31, 9.46], [8.555, 8.693, 9.639], [3.622, 2.554, 6.21], [1.739, 7.694, 10.176], [4.793, 1.252, 12.056], [7.094, 8.738, 11.999], [6.201, 0.14, 6.536], [4.479, 6.776, 9.203], [1.051, 7.232, 13.191], [0.637, 1.551, 10.502], [4.22, 1.172, 8.856], [3.152, 1.076, 10.047], [7.399, 4.626, 5.599], [4.439, 8.884, 5.661], [8.222, 4.952, 8.046], [5.248, 6.187, 5.564], [5.673, 1.332, 9.562], [1.017, 6.368, 8.04], [5.783, 4.693, 5.982], [9.318, 7.638, 8.669], [0.155, 5.922, 12.787], [0.016, 4.677, 11.749], [3.054, 9.617, 11.745], [3.338, 0.7, 11.618], [6.386, 0.384, 17.268], [8.778, 4.847, 6.499], [6.451, 10.01, 11.248], [7.301, 9.563, 7.038], [8.658, 9.953, 6.26], [0.547, 3.321, 12.474], [2.547, 7.172, 12.525], [10.303, 7.266, 7.424], [7.351, 2.013, 11.561], [10.142, 0.188, 8.355], [4.367, 7.405, 7.729], [8.088, 3.113, 10.601], [7.586, 9.566, 8.641], [0.325, 8.695, 6.77], [10.347, 1.604, 9.122], [0.586, 2.57, 6.496], [8.987, 4.239, 11.362], [6.732, 8.081, 6.636], [9.535, 9.613, 10.592], [4.315, 7.793, 10.454], [8.698, 9.384, 22.499], [5.199, 6.662, 22.698], [1.7, 8.136, 24.084], [6.908, 7.92, 20.542], [3.441, 1.74, 24.508], [10.446, 0.299, 22.978], [5.192, 4.132, 22.501], [10.446, 5.548, 22.984], [8.14, 2.784, 18.46], [5.201, 8.135, 24.088], [3.377, 5.159, 20.646], [1.27, 7.355, 14.783], [6.947, 0.298, 22.985], [10.438, 8.007, 20.479], [6.945, 1.737, 24.513], [10.374, 0.004, 20.878], [10.449, 9.431, 24.451], [1.697, 6.661, 22.696], [8.806, 0.038, 18.842], [8.676, 3.831, 20.447], [1.695, 1.412, 22.692], [1.75, 2.464, 18.804], [8.693, 2.884, 24.089], [1.804, 8.976, 20.429], [3.433, 10.438, 20.902], [8.076, 8.096, 15.406], [6.988, 1.191, 19.024], [5.107, 7.338, 18.83], [1.693, 2.884, 24.085], [6.952, 9.431, 24.461], [0.017, 5.268, 20.894], [1.616, 10.408, 18.96], [3.448, 6.992, 24.508], [5.626, 3.353, 16.654], [3.353, 2.649, 20.73], [5.197, 3.615, 20.464], [0.025, 1.116, 19.129], [3.574, 5.917, 18.634], [10.445, 1.737, 24.509], [3.447, 5.548, 22.983], [8.698, 6.662, 22.697], [3.358, 1.163, 19.256], [1.684, 3.856, 20.451], [8.696, 1.415, 22.695], [0.062, 6.539, 19.128], [8.533, 7.581, 18.7], [3.451, 9.434, 24.459], [10.45, 6.989, 24.512], [5.042, 3.48, 14.243], [8.631, 9.117, 20.345], [5.204, 9.382, 22.503], [5.197, 1.411, 22.699], [7.086, 5.258, 20.796], [8.7, 8.135, 24.085], [6.946, 5.547, 22.986], [10.346, 2.672, 20.434], [5.361, 4.865, 18.907], [3.446, 0.298, 22.982], [6.936, 4.18, 24.462], [1.703, 9.383, 22.498], [5.264, 8.684, 15.805], [5.193, 2.886, 24.087], [6.893, 10.437, 20.662], [3.574, 1.37, 17.218], [5.049, 8.875, 20.377], [8.687, 4.134, 22.504], [6.95, 6.988, 24.513], [1.693, 4.133, 22.502], [6.835, 6.373, 19.123], [10.438, 4.18, 24.458], [3.442, 4.183, 24.459], [7.046, 2.664, 20.699], [10.222, 0.67, 12.707], [0.108, 4.692, 16.474], [1.926, 7.539, 18.77], [1.876, 7.785, 16.54], [4.621, 0.874, 15.085], [4.49, 9.915, 18.692], [10.309, 2.367, 17.316], [3.303, 4.121, 17.327], [1.521, 3.546, 17.072], [2.7, 9.386, 16.487], [8.682, 7.237, 16.784], [10.494, 7.294, 17.158], [3.228, 6.599, 16.721], [4.066, 2.532, 15.708], [8.182, 3.632, 15.362], [7.643, 5.581, 17.043], [5.912, 6.029, 14.976], [9.181, 4.981, 18.811], [4.75, 10.177, 16.675], [6.437, 7.779, 14.731], [1.496, 5.016, 18.736], [6.37, 4.317, 15.263], [8.965, 3.886, 17.078], [5.184, 2.036, 19.175], [2.169, 2.884, 15.422], [3.424, 7.894, 20.825]]}, "structure_after_r2SCAN": {"cell_angstrom": [10.5, 10.5, 30.0], "elements": "O Si O O Si O O O Si O O O Si Si O O Si O O Si Si Si O O O O O O O Si Si O O Si O Si Si O Si O O O O O O O Si O O Si O Si O Si O Si O O O Si O O O Si O O Si Si O O O O O O Hf O O Hf O Hf O Hf O O Hf O O O O O O Hf O O Hf Hf O O Hf O Hf O O O O O O Hf Hf Hf O Hf O Hf Hf O Hf O O O O Hf O O O Hf Hf O O Hf O O O Hf O O Hf O O O Hf O O O O O O Nb O O O O Nb O Ga O O Nb O O O O Nb Ga O Nb Nb O O O", "tags": "11101001111001111000000001101101110011010000100011111010011010010000101122212222121121212211212111112211211111222112112211221221122212111222122111111111111111111111111111", "positions_angstrom": [[0.278, 8.492, 12.761], [9.71, 9.599, 12.258], [5.995, 6.209, 9.335], [5.727, 4.44, 7.575], [2.888, 8.038, 11.288], [9.86, 3.636, 6.175], [4.069, 10.345, 7.914], [7.685, 7.818, 10.744], [0.721, 1.695, 12.112], [6.808, 3.854, 9.929], [6.023, 7.832, 12.898], [3.89, 1.062, 5.571], [5.192, 7.603, 6.359], [6.093, 0.98, 11.114], [0.865, 5.003, 10.354], [3.242, 5.695, 9.324], [1.679, 6.128, 9.496], [2.062, 2.992, 5.924], [9.553, 6.292, 6.333], [6.739, 4.906, 8.732], [4.602, 10.347, 6.368], [10.162, 10.208, 6.801], [0.714, 2.523, 8.111], [4.682, 3.587, 5.487], [3.867, 2.398, 7.83], [8.288, 9.228, 12.927], [2.24, 1.386, 12.545], [0.279, 1.008, 6.004], [8.895, 2.274, 9.408], [8.535, 8.668, 9.644], [3.622, 2.554, 6.21], [1.688, 7.591, 10.252], [4.781, 1.178, 12.056], [7.055, 8.64, 12.015], [6.201, 0.14, 6.536], [4.479, 6.776, 9.203], [0.97, 7.105, 13.19], [0.602, 1.515, 10.518], [4.22, 1.172, 8.856], [3.146, 1.051, 10.047], [7.399, 4.626, 5.599], [4.439, 8.884, 5.661], [8.222, 4.952, 8.046], [5.248, 6.187, 5.564], [5.673, 1.286, 9.563], [1.017, 6.368, 8.04], [5.783, 4.693, 5.982], [9.318, 7.638, 8.669], [0.087, 5.841, 12.68], [0.002, 4.58, 11.671], [2.984, 9.57, 11.745], [3.316, 0.646, 11.611], [5.904, -0.338, 17.186], [8.778, 4.847, 6.499], [6.436, 9.937, 11.277], [7.301, 9.563, 7.038], [8.658, 9.953, 6.26], [0.513, 3.258, 12.469], [2.499, 7.138, 12.605], [10.303, 7.266, 7.424], [7.342, 1.947, 11.519], [10.142, 0.188, 8.355], [4.367, 7.405, 7.729], [8.05, 3.054, 10.548], [7.586, 9.566, 8.641], [0.325, 8.695, 6.77], [10.347, 1.604, 9.122], [0.586, 2.57, 6.496], [8.98, 4.164, 11.284], [6.732, 8.081, 6.636], [9.518, 9.555, 10.63], [4.268, 7.754, 10.479], [7.993, 8.359, 22.566], [4.494, 5.636, 22.765], [0.994, 7.11, 24.151], [6.279, 6.948, 20.623], [2.735, 0.714, 24.575], [9.74, -0.726, 23.045], [4.487, 3.107, 22.568], [9.74, 4.523, 23.052], [7.412, 1.858, 18.544], [4.496, 7.11, 24.156], [2.63, 4.236, 20.795], [1.038, 6.99, 14.812], [6.241, -0.728, 23.052], [9.73, 7.027, 20.564], [6.239, 0.712, 24.58], [9.749, -0.995, 20.925], [9.744, 8.405, 24.518], [0.991, 5.636, 22.763], [8.074, -0.85, 18.981], [7.934, 2.868, 20.497], [0.99, 0.386, 22.759], [1.023, 1.515, 18.877], [7.988, 1.859, 24.156], [1.069, 8.089, 20.468], [2.734, 9.439, 20.919], [7.563, 7.488, 15.508], [6.202, 0.233, 19.114], [4.547, 6.586, 18.82], [0.988, 1.858, 24.152], [6.247, 8.406, 24.528], [-0.701, 4.298, 20.934], [0.931, 9.492, 19.002], [2.743, 5.966, 24.575], [5.021, 2.898, 16.803], [2.667, 1.71, 20.764], [4.49, 2.741, 20.506], [-0.682, 0.2, 19.173], [2.911, 5.332, 18.996], [9.74, 0.711, 24.576], [2.741, 4.523, 23.05], [7.992, 5.636, 22.764], [2.723, 0.263, 19.271], [0.969, 2.91, 20.493], [7.99, 0.389, 22.763], [-0.665, 5.616, 19.146], [7.904, 6.716, 18.736], [2.746, 8.408, 24.526], [9.745, 5.964, 24.579], [4.254, 2.996, 14.472], [7.971, 8.169, 20.416], [4.499, 8.357, 22.57], [4.491, 0.385, 22.766], [6.388, 4.284, 20.864], [7.994, 7.11, 24.153], [6.24, 4.521, 23.053], [9.62, 1.711, 20.498], [4.605, 4.141, 19.086], [2.74, -0.728, 23.049], [6.231, 3.154, 24.53], [0.997, 8.357, 22.565], [4.719, 8.06, 15.626], [4.488, 1.86, 24.154], [6.186, 9.458, 20.782], [2.878, 0.455, 17.233], [4.472, 8.007, 20.403], [7.982, 3.109, 22.572], [6.245, 5.962, 24.58], [0.988, 3.107, 22.569], [6.195, 5.468, 19.179], [9.733, 3.154, 24.526], [2.736, 3.157, 24.526], [6.308, 1.687, 20.78], [10.212, 0.58, 12.733], [-0.671, 3.828, 16.631], [1.143, 6.699, 18.877], [1.344, 6.975, 16.675], [4.205, 0.39, 15.236], [4.228, 9.26, 18.839], [9.59, 1.486, 17.381], [2.635, 3.012, 17.566], [0.798, 2.671, 17.179], [2.394, 8.429, 16.856], [8.077, 6.452, 16.786], [9.9, 6.432, 17.146], [2.489, 5.585, 16.974], [3.459, 1.992, 16.009], [7.424, 2.809, 15.438], [6.935, 4.838, 17.009], [5.64, 5.454, 14.634], [8.33, 4.115, 18.876], [4.269, 9.517, 16.589], [6.029, 7.272, 14.607], [0.784, 4.113, 18.804], [5.742, 3.783, 15.284], [8.209, 2.974, 17.148], [4.494, 1.307, 19.112], [1.518, 2.186, 15.522], [2.796, 6.906, 20.65]]}, "run_times": ["melt and quench of 2 cells with the learned potential PET-MAD, 64 runs (170 atoms): 2,083 to 6,668 s each on 4 vCPUs (AMD EPYC, Intel Xeon).", "r²SCAN relaxation, 128 runs (170 atoms): 102 to 1,479 s each on 16 vCPUs (AMD EPYC, Intel Xeon).", "HSE06 single point, 4 runs (170 atoms): 487 to 857 s each on 16 vCPUs (AMD EPYC, Intel Xeon)."]}